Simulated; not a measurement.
{"formula": "Sr5Ga2Sn5", "space_group": "C2/m", "property": "orbital make-up of the electronic states", "method": {"name": "r²SCAN, with Löwdin's projections of the states", "program": "our DFT code", "known_error": "In our tests on 61 crystals, our DFT code and VASP agreed within 0.05 eV on a centre and 1 point on a share nine times in ten, but another choice of orbitals often changes a share by 10 to 60% of itself, and typically moves a centre by 0.1 eV, or by 0.3 for an early metal's d and 0.7 for a metal's p."}, "notes": ["Our DFT code projects the states on free atoms' orbitals, made orthogonal by Löwdin's method, and our own script averages over energy, so counts and shares are approximate.", "A shell's centre is the mean energy of the middle 80% of its filled states, over all its element's atoms, and its marks are the means around their 10% and 90% points. Its count includes its share of the bonds, so a formally empty shell has one too.", "Energies are from the Fermi level, and states are counted down to −17 eV. A shell may have gaps between its marks, so its centre is a mean and needn't be a level. Weight in a distant band can pull a mark far out, and the centre too.", "Densities of states are of both spins, and are converged to about 5%, except beside narrow peaks and in dips. Those at the Fermi level are averaged over about 0.1 eV, so beside a steep edge they take in its tail.", "The rest of the states lies in shells that aren't named, such as most elements' outer s, or in no orbital, as between the atoms. Most metals' empty p shells aren't projected on, so their neighbours' counts and shares take in part of that weight.", "The empty d shell of Sr is projected on for the shares, and not for the counts.", "The d shell of Sr is wide enough to take in part of the neighbours' states, so its weight at the Fermi level can be too high.", "These states are calculated without spin–orbit coupling, which would split Sn 5p."], "values": {"filled_shells": {"Ga 4s": {"electrons_per_atom": 1.2, "centre_eV": -6.81, "lower_mark_eV": -9.2, "upper_mark_eV": -3.6}, "Ga 4p": {"electrons_per_atom": 2.5, "centre_eV": -2.84, "lower_mark_eV": -7.5, "upper_mark_eV": -0.6}, "Sn 5s": {"electrons_per_atom": 1.6, "centre_eV": -7.0, "lower_mark_eV": -8.9, "upper_mark_eV": -3.3}, "Sn 5p": {"electrons_per_atom": 3.4, "centre_eV": -1.77, "lower_mark_eV": -4.6, "upper_mark_eV": -0.5}}, "states_at_the_fermi_level_per_eV_per_atom": 0.42, "mean_states_per_eV_per_atom_in_ranges_from_the_fermi_level": {"−1.5 to 0 eV": 0.59, "−0.3 to 0 eV": 0.44, "0 to 0.3 eV": 0.37, "0 to 1.5 eV": 0.44}, "shares_at_the_fermi_level_percent": {"Sn 5p": 51, "Sr 4d": 33, "Ga 4p": 9, "Sn 5s": 2, "the rest": 4}, "states_at_the_fermi_level_per_eV_per_atom_of_its_element": {"Sr 4d": 0.33, "Ga 4s": 0.009, "Ga 4p": 0.24, "Sn 5s": 0.022, "Sn 5p": 0.51}}, "structure": {"cell": {"a": 17.474, "b": 4.316, "c": 12.883, "beta": 127.11}, "sites": [["Sr", "2a", 0, 0, 0], ["Sr", "4i", 0.31, 0, 0.4163], ["Sr", "4i", 0.3808, 0, 0.1848], ["Ga", "4i", 0.3785, 0, 0.7447], ["Sn", "2c", 0, 0, 0.5], ["Sn", "4i", 0.0722, 0, 0.3216], ["Sn", "4i", 0.2976, 0, 0.8636]], "relaxed_in": "r²SCAN", "starting_structure": "a calculated one from the Alexandria database"}, "ground_state": {"method": "r²SCAN", "program": "our DFT code", "energy_above_hull_meV_per_atom": 95, "magnetic_order": "none"}, "notes_on_the_results": {"notes": ["Within 1.5 eV of the Fermi level the density of states, per eV and atom and averaged over about 0.1 eV, is highest (0.90) at −1.05 eV. It stays above half of that from −2.63 to −0.38 eV, which reaches beyond those 1.5 eV. Within 1.5 eV of the Fermi level it is lowest (0.35) at +0.25 eV."]}, "run_times": {"this_property": ["Our DFT code, r²SCAN single point with density of states, 2 runs (12 atoms, 9×9×9 k-mesh, 16×16×16 k-mesh for the density of states): 2.6 to 4.5 min each on 16 vCPUs (AMD EPYC).", "Of these, the runs added for the analysis of the shells (methods run: r²SCAN) used 41 vCPU-minutes.", "Of these, the runs added for the analysis of the Fermi level (methods run: r²SCAN) used 71 vCPU-minutes.", "A calculation may also rest on runs that weren't added for it."]}}